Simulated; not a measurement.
{"formula": "Rb2FePu3O12", "space_group": "C2/m", "property": "effective masses", "method": {"name": "r²SCAN without spin–orbit coupling or phonons, as the bare bands' conductivity masses, averaged over each edge's carriers at 300 K", "program": "The DFT code and BoltzTraP2 26.3.1"}, "notes": ["A carrier's mass is the harmonic mean over directions.", "The distance to the next band is the least at one k-point, among the states within 0.1 eV of the edge.", "A density-of-states mass is that of one band with both spins which would hold as many carriers.", "The moments are held in their order, which a real crystal may have lost at 300 K. Another order, even of nearly the same energy, can halve or double a heavy mass.", "In reality an actinide's 5f bands are much changed by spin–orbit coupling and by correlation, which are left out, so the figures for any edge that is made of them are only a rough guide.", "Coordinates of k are in the reciprocal axes of the conventional cell.", "The remaining notes are on the crystal's structure and ground state.", "A partly filled 5f shell has several states in r²SCAN, and a calculation can end in one that is up to 0.1 eV per atom above the lowest, with another gap and another ranking of the magnetic orders. An order of the 5f electrons can distort a crystal far more here than it really does: in our tests it strained a cubic one by 3.5%.", "r²SCAN puts the filled 5f levels of plutonium too high and the empty ones too low, so the real gap may be much wider than r²SCAN's, as it was by 1.5 to 2 eV in our tests of three dioxides.", "With spin–orbit coupling a gap in r²SCAN is usually too narrow, so it needn't be nearer the real one than the gap without.", "r²SCAN can choose the wrong magnetic order, or give one to a crystal that really has none."], "caution": "Some of these results are doubtful; see the notes after them.", "values": {"electron_mass_mₑ": 6.3, "electron_masses_by_direction_mₑ": {"at 17° from the normal to the ab plane": 4.7, "along b": 5.7, "at 17° from a": 12}, "electron_density_of_states_mass_mₑ": 6.6, "effective_density_of_conduction_states_at_300_K_per_cm3": 4.3e+20, "conduction_bottom_at": "near k = (0, 0.27, 0)", "distance_to_the_next_conduction_band_of_its_spin_eV": 0.0, "distance_to_the_conduction_bottom_of_the_other_spin_eV": 0.18, "hole_mass_mₑ": 5.5, "hole_masses_by_direction_mₑ": {"at 12° from the normal to the bc plane": 3.4, "along b": 5.7, "at 12° from c": 14}, "hole_density_of_states_mass_mₑ": 6.6, "effective_density_of_valence_states_at_300_K_per_cm3": 4.2e+20, "valence_top_at": "near k = (1, 0.33, −0.5)", "distance_to_the_next_valence_band_of_its_spin_eV": 0.04, "distance_to_the_valence_top_of_the_other_spin_eV": 0.71}, "structure": {"cell": {"a": 12.404, "b": 7.784, "c": 7.409, "beta": 121.16}, "sites": [["Rb", "4i", 0.3577, 0, 0.6059], ["Fe", "2a", 0, 0, 0], ["Pu", "2c", 0, 0, 0.5], ["Pu", "4e", 0.25, 0.25, 0], ["O", "4i", 0.0548, 0, 0.2929], ["O", "4i", 0.3249, 0, 0.0711], ["O", "8j", 0.127, 0.184, 0.0633], ["O", "8j", 0.1283, 0.1832, 0.6631]], "relaxed_in": "r²SCAN", "starting_structure": "a calculated one from the Alexandria database"}, "ground_state": {"method": "r²SCAN", "program": "dft", "energy_above_hull_meV_per_atom": 79, "magnetic_order": "ferromagnetic"}, "notes_on_the_results": {"notes": ["HSE06 puts the conduction bottom at zone-boundary point k = (1, 0, −0.5), so the electrons' masses may differ from these.", "HSE06 puts the valence top at zone-boundary point k = (1, 0, −0.5), so the holes' masses may differ from these.", "The gap of these bands, 0.79 eV, is well under HSE06's, 2.16, so their edges may be other states than the real ones, or have other shapes.", "The remaining notes are on the crystal's structure and ground state.", "The crystal's relaxation began in space group R-3m with 18 atoms in the primitive cell, and didn't keep that symmetry.", "The ground state's moments on plutonium are the spins alone, without the orbital moments that spin–orbit coupling brings. The real moments on plutonium, and their order, may be quite different, or they may vanish."], "on_the_method": {"known_error": "We have no test on magnets or on bands as narrow as its electrons' and holes', whose masses depend strongly on the functional, and whose real carriers often hop as small polarons."}}, "run_times": {"this_property": ["r²SCAN single point with band energies, 6 runs (18 atoms, 5×5×5 k-mesh, spin-polarised): from 71 s (bands at 40 k-points) to 4.2 min (bands at 320 k-points) on 16 vCPUs, summing to 13 min.", "BoltzTraP2, band interpolation and Boltzmann transport (18 atoms, 11 bands, 342 irreducible k-points): 8 s on 4 vCPUs (AMD EPYC).", "Together these used 3.5 vCPU-hours."]}}